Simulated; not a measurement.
{"series": "AlN with n Mg on cation sites and n Si on cation sites, in a cell of 48 formula units, as a film at +1% strain", "what_changes": "the number n", "about": "These values are gathered from the members' own records, and the series may have further members that aren't given here. A pair of members is compared in the methods that have both. The methods disagree on it if two put it in opposite orders, each by more than any stated margin, and it's otherwise too close to tell if one is within that margin. Signs are counted likewise. A percentage is null where the mean size is within the margin. Agreement between methods doesn't show that they're right.", "quantities": [{"quantity": "the wurtzite phase's gap, in eV", "methods_and_checks": ["DFT, from structures that the learned potential PET-MAD proposed. Each semilocal functional has its own relaxations, and any other method is a single point on those of r²SCAN+rVV10. A film is a bulk cell, strained from its own composition's stress-free wurtzite phase. The gap counts a defect's level. The nearest checks against measurements follow. The HSE06 gap, against AlScN, AlBN, AlYN and ZnMgO films: 12% off on 13 values (mark 10%); the changes are 39% off; 7 of 8 go the right way. This missed our marks."], "members": [{"member": "n = 0 (Al48N48)", "r²SCAN+rVV10": 4.68, "r²SCAN": 4.69, "PBEsol": 3.91, "LDA": 4.21, "HSE06": 5.41, "G₀W₀@r²SCAN": 6.19}, {"member": "n = 4 (Al40Mg4Si4N48)", "r²SCAN+rVV10": 4.02, "r²SCAN": 4.02, "PBEsol": 3.31, "LDA": 3.56, "HSE06": 4.79}, {"member": "n = 8 (Al32Mg8Si8N48)", "r²SCAN+rVV10": 3.42, "r²SCAN": 3.42, "PBEsol": 2.77, "LDA": 3.01, "HSE06": 4.22}], "agreement": {"margin": 0.03, "all methods": {"on_each_member's_sign": {"agree": 3, "disagree": 0}, "on_each_pair's_order": {"agree": 3, "disagree": 0}}, "r²SCAN against r²SCAN+rVV10": {"on_each_member's_sign": {"agree": 3, "disagree": 0}, "on_each_pair's_order": {"agree": 3, "disagree": 0}, "mean_difference": 0.00333, "mean_absolute_difference_as_percent_of_the_mean_size": 0.1, "mean_absolute_difference_in_changes_between_members_as_percent_of_their_mean_size": 0.8}, "PBEsol against r²SCAN+rVV10": {"on_each_member's_sign": {"agree": 3, "disagree": 0}, "on_each_pair's_order": {"agree": 3, "disagree": 0}, "mean_difference": -0.71, "mean_absolute_difference_as_percent_of_the_mean_size": 17.6, "mean_absolute_difference_in_changes_between_members_as_percent_of_their_mean_size": 9.5}, "LDA against r²SCAN+rVV10": {"on_each_member's_sign": {"agree": 3, "disagree": 0}, "on_each_pair's_order": {"agree": 3, "disagree": 0}, "mean_difference": -0.447, "mean_absolute_difference_as_percent_of_the_mean_size": 11.1, "mean_absolute_difference_in_changes_between_members_as_percent_of_their_mean_size": 4.8}, "HSE06 against r²SCAN+rVV10": {"on_each_member's_sign": {"agree": 3, "disagree": 0}, "on_each_pair's_order": {"agree": 3, "disagree": 0}, "mean_difference": 0.767, "mean_absolute_difference_as_percent_of_the_mean_size": 19.0, "mean_absolute_difference_in_changes_between_members_as_percent_of_their_mean_size": 5.6}}}, {"quantity": "the barrier to uniform reversal by the layered hexagonal structure, in meV per formula unit", "methods_and_checks": ["DFT, from structures that the learned potential PET-MAD proposed. Each semilocal functional has its own relaxations, and any other method is a single point on those of r²SCAN+rVV10. A film is a bulk cell, strained from its own composition's stress-free wurtzite phase. A barrier is its top over the starting state, so it leaves out the larger climb from any lower structure on the way. Barriers have no measured values. The nearest checks against measurements follow, for r²SCAN+rVV10. The steepest slope of a uniform reversal's energy against its polarisation, in stress-free cells, against alloy films' coercive fields: 4.0 times as large on 9 values (mark 50%). This missed our marks. In clamped AlScN it's 6 times. Films switch by nuclei and moving walls. That slope's relative changes, against those of coercive fields: the changes are 39% off; 12 of 14 go the right way. This met our marks."], "members": [{"member": "n = 0 (Al48N48)", "r²SCAN+rVV10": 356.3, "r²SCAN": 363.1, "PBEsol": 321.0, "LDA": 325.9, "HSE06": 353.6, "RPA@r²SCAN": 359.3}, {"member": "n = 4 (Al40Mg4Si4N48)", "r²SCAN+rVV10": 346.3, "r²SCAN": 353.6, "PBEsol": 310.1, "LDA": 312.2, "HSE06": 344.1}, {"member": "n = 8 (Al32Mg8Si8N48)", "r²SCAN+rVV10": 364.6, "r²SCAN": 371.5, "PBEsol": 327.4, "LDA": 329.7, "HSE06": 364.0}], "agreement": {"margin": 2.0, "all methods": {"on_each_member's_sign": {"agree": 3, "disagree": 0}, "on_each_pair's_order": {"agree": 3, "disagree": 0}}, "r²SCAN against r²SCAN+rVV10": {"on_each_member's_sign": {"agree": 3, "disagree": 0}, "on_each_pair's_order": {"agree": 3, "disagree": 0}, "mean_difference": 7.0, "mean_absolute_difference_as_percent_of_the_mean_size": 2.0, "mean_absolute_difference_in_changes_between_members_as_percent_of_their_mean_size": 2.7}, "PBEsol against r²SCAN+rVV10": {"on_each_member's_sign": {"agree": 3, "disagree": 0}, "on_each_pair's_order": {"agree": 3, "disagree": 0}, "mean_difference": -36.2, "mean_absolute_difference_as_percent_of_the_mean_size": 10.2, "mean_absolute_difference_in_changes_between_members_as_percent_of_their_mean_size": 10.4}, "LDA against r²SCAN+rVV10": {"on_each_member's_sign": {"agree": 3, "disagree": 0}, "on_each_pair's_order": {"agree": 3, "disagree": 0}, "mean_difference": -33.1, "mean_absolute_difference_as_percent_of_the_mean_size": 9.3, "mean_absolute_difference_in_changes_between_members_as_percent_of_their_mean_size": 24.6}, "HSE06 against r²SCAN+rVV10": {"on_each_member's_sign": {"agree": 3, "disagree": 0}, "on_each_pair's_order": {"agree": 3, "disagree": 0}, "mean_difference": -1.83, "mean_absolute_difference_as_percent_of_the_mean_size": 0.5, "mean_absolute_difference_in_changes_between_members_as_percent_of_their_mean_size": 11.5}}}, {"quantity": "the barrier on the lowest free path found, in meV per formula unit", "methods_and_checks": ["DFT, from structures that the learned potential PET-MAD proposed. Each semilocal functional has its own relaxations, and any other method is a single point on those of r²SCAN+rVV10. A film is a bulk cell, strained from its own composition's stress-free wurtzite phase. A barrier is its top over the starting state, so it leaves out the larger climb from any lower structure on the way. On a free path the rows of atoms needn't reverse in step, so its barrier depends on the cell's size. The main method is r²SCAN+rVV10. The other methods have only the saddle that is highest in the main one. Barriers have no measured values. The nearest checks against measurements follow, for r²SCAN+rVV10. The steepest slope of a uniform reversal's energy against its polarisation, in stress-free cells, against alloy films' coercive fields: 4.0 times as large on 9 values (mark 50%). This missed our marks. In clamped AlScN it's 6 times. Films switch by nuclei and moving walls. That slope's relative changes, against those of coercive fields: the changes are 39% off; 12 of 14 go the right way. This met our marks."]}, {"quantity": "the polarisation that reverses by the layered hexagonal structure, in μC/cm²", "methods_and_checks": ["DFT, from structures that the learned potential PET-MAD proposed. Each semilocal functional has its own relaxations, and any other method is a single point on those of r²SCAN+rVV10. A film is a bulk cell, strained from its own composition's stress-free wurtzite phase. The nearest checks against measurements follow, for r²SCAN+rVV10. The polarisation, against the remanent one of AlScN, AlBN, AlYN, AlGdN, GaScN and ZnMgO films: 7% off on 15 values (mark 10%); the changes are 37% off; 6 of 6 go the right way. This met our marks."], "members": [{"member": "n = 0 (Al48N48)", "r²SCAN+rVV10": 130.3, "r²SCAN": 130.0, "PBEsol": 128.9, "LDA": 131.0}, {"member": "n = 4 (Al40Mg4Si4N48)", "r²SCAN+rVV10": 130.4, "r²SCAN": 130.3, "PBEsol": 129.1, "LDA": 131.1}, {"member": "n = 8 (Al32Mg8Si8N48)", "r²SCAN+rVV10": 129.7, "r²SCAN": 129.6, "PBEsol": 128.5, "LDA": 130.5}], "agreement": {"margin": 0.3, "all methods": {"on_each_member's_sign": {"agree": 3, "disagree": 0}, "on_each_pair's_order": {"agree": 2, "disagree": 0, "too_close_to_tell": 1}}, "r²SCAN against r²SCAN+rVV10": {"on_each_member's_sign": {"agree": 3, "disagree": 0}, "on_each_pair's_order": {"agree": 2, "disagree": 0, "too_close_to_tell": 1}, "mean_difference": -0.167, "mean_absolute_difference_as_percent_of_the_mean_size": 0.1, "mean_absolute_difference_in_changes_between_members_as_percent_of_their_mean_size": 28.6}, "PBEsol against r²SCAN+rVV10": {"on_each_member's_sign": {"agree": 3, "disagree": 0}, "on_each_pair's_order": {"agree": 2, "disagree": 0, "too_close_to_tell": 1}, "mean_difference": -1.3, "mean_absolute_difference_as_percent_of_the_mean_size": 1.0, "mean_absolute_difference_in_changes_between_members_as_percent_of_their_mean_size": 28.6}, "LDA against r²SCAN+rVV10": {"on_each_member's_sign": {"agree": 3, "disagree": 0}, "on_each_pair's_order": {"agree": 2, "disagree": 0, "too_close_to_tell": 1}, "mean_difference": 0.733, "mean_absolute_difference_as_percent_of_the_mean_size": 0.6, "mean_absolute_difference_in_changes_between_members_as_percent_of_their_mean_size": 14.3}}}]}